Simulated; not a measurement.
{"formula": "Mg3RhAu", "space_group": "Cmcm", "property": "optical response and colour of a metal", "method": {"name": "r²SCAN", "program": "dft", "known_error": "In our tests on 21 metals, its reflectance near 633 nm missed the measured one by 4 percentage points in the median, but by 19 to 28 in copper, TiN and AuAl₂, and in an earlier test by 38 in VN."}, "notes": ["The spectrum is that of independent particles, without local fields or spin–orbit coupling. The free electrons' damping isn't calculated, but taken as 0.1 eV. The transitions between bands are smeared by 0.1 eV, and their lifetimes, which would smooth peaks and dips, are left out.", "A reflectance is a flat surface's at normal incidence, and the colour is that of its mirror reflection in daylight. They and ε are means over polarisations. The film is free-standing and has that mean ε, and the sunlight is AM1.5G. The sphere is far smaller than the wavelength, and a value for a range is a mean over photon energy. The dip is the lowest clear local minimum from 390 to 750 nm, and its place is only rough.", "r²SCAN puts the filled d bands of Au too high, so any transitions from them begin too low, in a true metal by some tenths of an eV.", "The lowest plasmon is taken as the first energy at which ε₁ rises through zero with an ε₂ under 2, or under 5 if that zero is sharp. The strongest peak of energy loss can lie far higher. Over 8 eV ε₁ often grazes zero, so the plasmon can be many eV wide, and another zero could have counted. Its energy hasn't been tested against measurement."], "structure": {"cell": {"a": 4.577, "b": 16.163, "c": 4.578}, "sites": [["Mg", "4c", 0, 0.0613, 0.25], ["Mg", "4c", 0, 0.2491, 0.25], ["Mg", "4c", 0, 0.4347, 0.25], ["Rh", "4c", 0, 0.8485, 0.25], ["Au", "4c", 0, 0.655, 0.25]], "relaxed_in": "r²SCAN", "starting_structure": "a calculated one from the Alexandria database"}, "values": {"unscreened_plasma_energy_of_free_electrons_eV": 5.76, "least_unscreened_plasma_energy_over_polarisations_eV": 4.48, "polarisation_of_plasmon_and_onset": "along c", "lowest_plasmon_eV": 10.97, "interband_onset_eV": null, "reflectance_percent": {"450 nm": 55, "550 nm": 52, "633 nm": 57, "650 nm": 59}, "permittivity_at_633_nm": {"ε1": -5.6, "ε2": 12}, "dip_in_reflectance": {"wavelength_nm": 570, "reflectance_percent": 52}, "interband_ε2": {"0.5 eV": 58, "0.75 eV": 38, "1 eV": 30, "1.25 eV": 19, "1.5 eV": 14, "2 eV": 11, "3 eV": 12, "5 eV": 3.6}, "plasmonic_quality_−ε1/ε2_at_633_nm": 0.47, "colour_CIELAB": {"L*": 78, "a*": 3, "b*": -2, "C*": 3}, "sunlight_absorbed_by_an_opaque_piece_percent": 32, "daylight_through_a_10_nm_film_percent": 32, "width_of_hyperbolic_range_eV": 0.0, "absorption_of_a_small_sphere_in_water_um2_per_um3": {"400 to 700 nm": 20, "700 to 1350 nm": 4.8}, "mean_interband_ε2_from_800_to_2500_nm": 30}, "ground_state": {"method": "r²SCAN", "program": "dft", "energy_above_hull_meV_per_atom": 46, "magnetic_order": "none"}, "notes_on_the_results": {"notes": ["The free electrons' plasma energy is 5.76 eV (6.3 along a, 4.5 along b and 6.3 along c). The plasmon is given for light polarised along c, where the crystal conducts best. That polarisation's ε₁ first rises through zero at 8.20 eV, but with an ε₂ of 2.3 that is too damped to count as a plasmon. With such a loss a zero counts only if its width is under a fifth of its energy, and this one's width is 5.13 eV. The lowest zero that is sharp, or has little loss, is the plasmon at 10.97 eV. By axis, the lowest plasmons are: none under 8 eV (a zero at 7.67 eV is too damped) along a, 7.96 eV along b and none under 8 eV along c.", "For light polarised along c, the ε₂ of the transitions between bands is already over 1 at 0.3 eV, the lowest energy that is looked at, so no onset is given. A clear window, in which it stays under 1 just above the plasmon, is looked for only where the plasmon lies under 5 eV.", "At 633 nm, depending on the polarisation, it reflects 56% along a, 60% along b and 54% along c, a contrast of 6 points.", "The absorption of a small sphere of it in water has no strong, clear peak between 0.5 and 5 eV, but rises to 136 μm² per μm³ by 5 eV. The sphere's plasmon needs ε₁ near −3.5 and a small ε₂.", "From 7.67 eV to 8 eV, the highest that is looked at, ε₁ is negative for one polarisation and positive for another. But to count as hyperbolic it has to be larger in size than ε₂ in both, and no such range is 0.05 eV wide. Within that stretch it comes nearest at 7.88 eV, where ε is 0.07 + 2.3i along a, −0.03 + 1.9i along b and −0.07 + 2.4i along c."]}, "run_times": {"this_property": ["r²SCAN single point with independent-particle optics (10 atoms, 336 k-points, 168-point k-mesh for the optics, 131 bands, k·p interpolation between the k-points): 86 s on 4 vCPUs (AMD EPYC)."]}}